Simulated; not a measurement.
{"formula": "CoSb2O6", "space_group": "P4_2/mnm", "property": "magnetic ordering temperature, exchange couplings and magnons", "method": {"name": "r²SCAN+U (U = 2.3 eV on Co) fit to collinear orders' energies, with a classical Monte Carlo", "program": "The DFT code and UppASD 6.0.2", "known_error": "On oxides and fluorides with a U it was mostly too low, and came within a quarter of the measured ordering temperature for 7 of 9 in our first test but only 1 of 11 in a second, where it gave 0.1 to 2 times the measured one, and it was far too high for a ferromagnetic iodide."}, "notes": ["These values belong to the calculated collinear order, which may well not be the real one, and another order would have others.", "The couplings are from the energies of collinear orders, with the relaxed crystal held. 13 runs were made, in cells of up to 36 atoms. The k-meshes have 24 to 75 points.", "The model leaves out anisotropy, which can hold a collinear order against a small gain.", "The Curie–Weiss temperature is much rougher than an ordering temperature, and can have the wrong sign where couplings compete.", "A coupling's neighbours are the number of such pairs that an atom of its first site has, on average.", "With the same couplings, quantum spins S would have mean-field and Curie–Weiss temperatures (S + 1)/S times as large as these classical ones.", "With a U the couplings and magnons may still be too strong. Classical spins order too low, which can hide that in the temperature.", "The values leave out spin–orbit coupling.", "The remaining notes are on the crystal's structure and ground state.", "In our tests on oxides, the gap in r²SCAN with a U missed measured ones by 0.5 eV on average, and was about as often too wide as too narrow.", "r²SCAN+U can choose the wrong magnetic order, or give one to a crystal that really has none."], "caution": "Some of these results are doubtful; see the notes after them.", "structure": {"cell": {"a": 4.671, "c": 9.327}, "sites": [["Co", "2a", 0, 0, 0], ["Sb", "4e", 0, 0, 0.3322], ["O", "4f", 0.3105, 0.3105, 0], ["O", "8j", 0.3011, 0.3011, 0.3266]], "relaxed_in": "r²SCAN+U (U = 2.3 eV on Co)", "starting_structure": "a measured one from the Crystallography Open Database"}, "values": {"neel_temperature_K": null, "mean_field_temperature_K": null, "curie_weiss_temperature_K": -13, "model_keeps_the_order": false, "magnon_bandwidth_meV": null, "mean_spins_with_what_they_induce_μB": {"Co": 3.0}, "chief_couplings": [{"pair": "Co–Co", "distance_Å": 4.67, "neighbours": 4, "spins": "half opposed", "J_meV": -0.03}, {"pair": "Co–Co", "distance_Å": 5.71, "neighbours": 8, "spins": "half opposed", "J_meV": 0.18}, {"pair": "Co–Co", "distance_Å": 6.61, "neighbours": 2, "spins": "opposed", "J_meV": -2.28}, {"pair": "Co–Co", "distance_Å": 9.33, "neighbours": 2, "spins": "parallel", "J_meV": -0.04}]}, "measured": ["The measured magnetic order is antiferromagnetic, at low temperature (quoted by Rebello et al., arXiv:1306.3961, 2013).", "The measured Néel temperature is 13 K (quoted by Saes et al., Journal of Solid State Chemistry, 1998).", "A real order can be non-collinear, or repeat over a longer distance than any of the few arrangements that are calculated."], "ground_state": {"method": "r²SCAN+U", "program": "dft", "energy_above_hull_meV_per_atom": 0, "magnetic_order": "antiferromagnetic"}, "notes_on_the_results": {"notes": ["They are fitted to E = −Σ J e·e over pairs of unit vectors, so a positive J favours parallel spins. There are 4 couplings, out to 9.3 Å, which take in those of longer bonds. The fit has no separate term for 2 bonds within that reach. The fit misses the energies by 0.00 meV per spin, where those energies span 5.4 meV per spin.", "All of one atom's couplings add up to: Co +4.49 meV. In such a sum each counts as positive where it favours this order. In the model, parallel spins lie 3.9 meV per spin above this order, with the structure held.", "Cooled in UppASD, the model ends in a spiral or canted state, 0.07 meV per spin below this order. That gain is 3.1% of the cooled state's energy. In that state the Co–Co pairs at 5.71 Å that are opposed in this order have a mean cosine of 0.00, and the Co–Co pairs at 5.71 Å that are parallel in this order have a mean cosine of 0.00.", "In a classical Monte Carlo (UppASD) the cooled state orders at 2.7 K, against 18 K in mean field. Since that state isn't the collinear order that was calculated, neither of its temperatures is given as a value. Its layers or chains are hardly coupled, or their couplings cancel, and a lone layer or chain of such spins never quite orders. So the Monte Carlo's figure is only an estimate: the temperature at which the order spreads across the finite sample that was simulated, or across one of its layers. Whether and where the real crystal orders would depend on its anisotropy and on quantum fluctuations, which are left out."]}, "run_times": {"this_property": ["r²SCAN+U single point, 10 runs (spin-polarised): from 19 s (18 atoms, 75 k-points) to 1.7 min (36 atoms, 32 k-points) on 4 vCPUs, summing to 9.6 min.", "r²SCAN+U single point, 3 runs (36 atoms, spin-polarised): from 25 s (36 k-points) to 43 s (32 k-points) on 16 vCPUs (AMD EPYC), summing to 94 s.", "UppASD, classical Heisenberg Monte Carlo temperature scan with the model's ground state (4 spins and 32 couplings per cell, supercells of some thousands of spins): 59 s on 16 vCPUs (AMD EPYC).", "Together these used 79 vCPU-minutes."]}}